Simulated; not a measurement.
{"title": "A matched pair for the selective deposition of HfO₂: HfCl₄, with aniline as the inhibitor, on Cu(111) and on SiO₂", "precursor": "HfCl₄ [hafnium tetrachloride]", "inhibitor": "aniline", "co-reactant": "H₂O [water]", "series": ["Selective deposition: HfCl₄ [hafnium tetrachloride], after aniline, on two surfaces. The first is each member in turn, and the second is amorphous SiO₂ with 4.1 OH per nm²", "Selective deposition: each precursor, after aniline, on two surfaces. The first is bare Cu(111), and the second is amorphous SiO₂ with 4.1 OH per nm²", "Selective deposition: HfCl₄ [hafnium tetrachloride], after each inhibitor, on two surfaces. The first is bare Cu(111), and the second is amorphous SiO₂ with 4.1 OH per nm²", "Selective deposition: HfCl₄ [hafnium tetrachloride], after aniline, on two surfaces. The first is bare Cu(111), and the second is each member in turn"], "method": "Plane-wave PAW DFT, on periodic slabs. Learned potentials quenched any glass and proposed the poses and paths, and r²SCAN+rVV10 refined the lowest, so it gives the structures, bond lengths and charges. The other functionals' energies are single points on those structures, with hybrids only where the slab has a gap. A lower pose or path may exist, and only a few sorts of first reaction were searched. On a layer those were up to three sorts at what is left of the surface, and one attack on the inhibitor.", "known_errors": "Such calculations failed our test of whether they predict a measured selectivity. A kinetic rule, which we fixed beforehand, turned their energies into a call of growth on one surface, on the other, or with no selectivity. It was right for 22 of 50 published cases (44%), where always saying “no selectivity” is right for 25. Of the 25 selective cases it got 6 and had 3 backwards, and it called 9 of the other 25 selective. Where all the functionals agreed it was right for 19 of 38. On 24 further cases it got 11, as does that same guess. This tests the slabs, the energies and that rule together, and says nothing of any one energy's accuracy. The simpler comparisons of rates that are given here weren't tested themselves, and neither they nor the methods' agreement should be read as a forecast of whether or where a film grows. Each surface is one small, ideal patch, which is taken to stay as it is. A rate is that of the most reactive site that was found, however scarce, so a face with few such sites can seem as reactive as one with many. Steps, grain boundaries, dirt, later reactions, the precursor's decomposition in the gas and the growth of nuclei are left out, so a ratio of first steps' rates isn't a film's selectivity. This method's transition states missed our check against measurements: r²SCAN+rVV10 put 18 of 19, mostly of small molecules on silicon and metals, lower against the gas than experiments do, and was off by 0.38 eV on average (76% of their mean size, or 3.7 decades in a rate at 250 °C), and rev-vdW-DF2 by 0.30 eV (59%). A second check judged r²SCAN+rVV10's mean errors by pass marks that we fixed beforehand. Its measurements are mostly of small molecules, and its desorptions mostly of weakly bound ones, near 200 K. The 55 free-energy barriers to desorption from metals were 22% off, mostly too high, which passes, but is no better than guessing one value for all (rev-vdW-DF2 was 30% off, mostly too low, and misses). Without Au and Ag r²SCAN+rVV10's error is 32%, which would miss. The 31 on bare oxides and graphite were 18% off, which passes (rev-vdW-DF2 was 29% off, and misses). The 20 prefactors of desorption were 1.5 decades off, mostly too high, which only just passes, but is no better than guessing one value for all. The 16 free-energy barriers to a first reaction on metals were 26% off, mostly too low, which misses (rev-vdW-DF2 was 26% off, mostly too low, and misses). The 14 free-energy barriers to a layer's decomposition on metals were 51% off, mostly too high, which misses, and is no better than guessing one value for all (rev-vdW-DF2 was 50% off, and misses). The worst was four times too high, in a perfect layer that left its fragments no free site, and 3 more layers gave no value. The 10 chances that a precursor reacts at a collision were 4.2 decades off, too high in 8, which misses, and is no better than guessing one value for all (rev-vdW-DF2 was 4.0 decades off, too high in 8, and misses). About half of those references are our estimates from the dose that saturates a face, whereas the calculation is for its best site. The 12 chances that H₂ or CH₄ reacts at a collision with a metal were 1.6 decades off, too high in 12, which passes (rev-vdW-DF2 was 1.0 decades off, too high in 10, and passes). The 43 full layers' densities were 27% off, which misses. On metals the outcome was right for 42 of 43 molecules that react on heating, and 18 of 27 that leave whole, which misses. Another 5 of its slowest cases hadn't ended. No rate was checked for a precursor of Mo, Ru or Hf, on a native oxide, or for any precursor on a layer. The SiO₂ slab isn't in its lowest form. The values here count from the slab as it was prepared, unless they say otherwise.", "definitions": "Energies are electronic ones, in eV, with no zero-point term. A binding energy, a top and a reaction energy count from the surface and the molecule apart, and are negative where they lie lower. A reaction's top is its highest saddle, or what stands in for one, and its products may lie higher still. Its barrier is that top above the whole molecule's bound state, as it's given. No barrier was searched between that state and the gas or a path's start, so the desorption barrier is taken as the binding's size. A reaction's values are those of the site where its path was followed, and its product may lie lower at another. A table of the fastest reaction's rates takes each method's own fastest at each temperature. But on a layer each reaction's way in from the gas was followed too, and gives the top where it's the harder step. A layer's loss counts from the intact layer, with any co-reactant apart. It's that of one of the better-held molecules, so a weaker one may go sooner, and the last ones later. A method that has no value for it is given r²SCAN+rVV10's in the fates. Those and the uptakes are a freshly dosed layer's, before any co-reactant. A star marks what is bound to the surface, and ·H a molecule or ligand that has taken up a hydrogen.", "rates": {"about": "Rates are by transition-state theory, from each named method's energies on r²SCAN+rVV10's structures, with a value for each temperature. The spread is the range of the methods' logarithms. rev-vdW-DF2 and optB88-vdW are close kin, so their agreement shows little. Gases are ideal, with their translation, rigid rotation, symmetry number and spin. Calculated vibrations are r²SCAN+rVV10's harmonic ones, of the whole molecule and of the surface's light atoms that it engages. A small imaginary one counts as real, and any under 50 cm⁻¹ is raised to that. Vibrations from the clean face are r²SCAN+rVV10's harmonic ones for the same sort of state without the inhibitor, so they leave out any entropy that crowding takes. Estimated vibrations come from a rule of ours, which turns a gas's rigid motions into soft vibrations and is fitted to calculated ones, so their prefactors are only typical ones. On 919 calculated states, most of them outside that fit, it misses the free energy's thermal part by 12% on average (about 13-fold in a rate at 280 °C), and by far more with bulky ligands, so it's shifted to match a like calculated state where there is one. Every site is taken to cover 0.2 nm², to match the calculated one, to ignore its neighbours and to trap each molecule that strikes it while it's empty. Desorption follows from that by detailed balance. “At once” marks a constant over kT/h, about 10¹³ s⁻¹, where this theory fails and no spread is given. A reaction's rate is how fast an unreacted site is converted for good, if that were its only reaction. A product can fall back until its by-product leaves, or until a further step uses it up, which is assumed to take a second. Only the time that a site spends unreacted is counted, so a rate can exceed that step's. A layer's group that leaves as a molecule counts as lost only once it's in the gas. An H atom that splits off an arriving molecule on a metal is assumed not to return. The rate includes the wait for a molecule, so it can't exceed the collisions, and methods that all reach that limit may still differ on the barrier. Tunnelling, other conformers and a weakly bound molecule's free gliding are left out, so the spread isn't the whole error. These are single steps on an ideal face, and not rates of growth.", "celsius": [150, 250, 350], "pressures_Pa": {"precursor": 10, "inhibitor": 100, "co-reactant": 100}}, "surfaces": {"Cu(111)": {"is": "bare Cu(111)", "work_function_eV": {"r²SCAN+rVV10": 4.93}}, "SiO₂": {"is": "amorphous SiO₂ with 4.1 OH per nm²", "note": "This is one patch of 1.5 nm² of one glass, whose sites differ from each other and from other patches'. It has strained small rings, and hollows about 5 Å deep.", "slab's_band_edges_from_the_vacuum_eV": {"r²SCAN+rVV10": {"highest_filled": -8.15, "lowest_empty": -1.93}, "HSE06-D3(BJ)": {"highest_filled": -9.09, "lowest_empty": -1.75}}}}, "precursor_on_the_clean_surfaces": {"Cu(111)": {"cell": "0.88 nm², 64 atoms before the gas, 4×4 k-points and 510 eV", "whole_molecule": {"held_by": "4 bonds between its Hf and the face's Cu and 3 bonds between its Cl and the face's Cu", "shortest_distances_Å": {"its Hf to the face's Cu": 2.51, "its Cl to the face's Cu": 2.43}, "its_most_stretched_bond": "Hf–Cl, by 8%", "bader_charge_of_the_bound_molecule_e": -0.3, "binding_energy_eV": {"r²SCAN+rVV10": -1.24, "rev-vdW-DF2": -0.72, "optB88-vdW": -0.78, "spread": "0.52 eV (42%)"}, "vibrations": "calculated", "desorption": {"log10_prefactor_per_second_at_250_C": 16.5, "log10_rate_constant_per_second": {"r²SCAN+rVV10": [3.0, 5.6, 7.4], "rev-vdW-DF2": [9.2, 10.6, 11.6], "optB88-vdW": [8.5, 10.1, 11.1], "spread": [6.2, 5.0, 4.2]}}}, "fastest_reaction_by_r²SCAN+rVV10_at_250_C": {"equation": "HfCl₄ → HfCl₃* + Cl*", "doubts": ["Some of these results are doubtful; see the notes after them."], "sort": "scission of its Hf–Cl bond", "lengths_at_its_top_Å": {"Hf–Cl, parting": 2.95}, "bader_charge_of_the_gas's_atoms_at_its_end_e": -0.21, "reaction_energy_eV": {"r²SCAN+rVV10": -1.19, "rev-vdW-DF2": -0.71, "optB88-vdW": -0.77, "spread": "0.48 eV (40%)"}, "vibrations": "calculated", "log10_prefactor_per_second_at_250_C": 12.8, "notes_on_the_results": {"doubts": ["By r²SCAN+rVV10 at 250 °C its product mostly falls back, so its rate rests on the assumed further step, and would be higher if that is quicker, as when its parts move apart on the metal or one of them desorbs."]}}}, "SiO₂": {"cell": "1.45 nm², 101 atoms before the gas, 1×1 k-points and 540 eV", "whole_molecule": {"held_by": "2 bonds between its Hf and the face's O and 2 hydrogen bonds between its Cl and the face's H", "shortest_distances_Å": {"its Hf to the face's O": 2.32, "its Cl to the face's H": 2.36}, "its_most_stretched_bond": "Hf–Cl, by 6%", "bader_charge_of_the_bound_molecule_e": -0.04, "binding_energy_eV": {"r²SCAN+rVV10": -1.32, "rev-vdW-DF2": -1.03, "optB88-vdW": -1.28, "HSE06-D3(BJ)": -1.36, "ωB97M-V": -1.44, "spread": "0.41 eV (31%)"}, "vibrations": "calculated", "desorption": {"log10_prefactor_per_second_at_250_C": 17.4, "log10_rate_constant_per_second": {"r²SCAN+rVV10": [3.0, 5.7, 7.6], "rev-vdW-DF2": [6.4, 8.5, 9.9], "optB88-vdW": [3.5, 6.2, 8.0], "HSE06-D3(BJ)": [2.5, 5.4, 7.3], "ωB97M-V": [1.6, 4.6, 6.7], "spread": [4.8, 3.9, 3.2]}}}, "fastest_reaction_by_r²SCAN+rVV10_at_250_C": {"equation": "O–H* + HfCl₄ → O–HfCl₃* + HCl", "sort": "exchange of its Cl with the face's O–H", "lengths_at_its_top_Å": {"O–H, parting": 1.39, "H–Cl, forming": 1.43, "Hf–O, forming": 2.1}, "reaction_energy_with_the_by_product_in_the_gas_eV": {"rev-vdW-DF2": -0.43, "optB88-vdW": -0.59, "HSE06-D3(BJ)": -0.66, "ωB97M-V": -0.67}, "desorption_barrier_of_the_by_product_eV": {"r²SCAN+rVV10": 0.5, "rev-vdW-DF2": 0.4, "optB88-vdW": 0.49, "HSE06-D3(BJ)": 0.43, "ωB97M-V": 0.49, "spread": "0.10 eV (20%)"}, "vibrations": "calculated", "log10_prefactor_per_second_at_250_C": 12.5}}}, "inhibitor_on_the_clean_surfaces": {"Cu(111)": {"cell": "0.88 nm², 64 atoms before the gas, 4×4 k-points and 510 eV", "whole_molecule": {"held_by": "1 bond between its N and the face's Cu", "shortest_distances_Å": {"its N to the face's Cu": 2.21}, "bader_charge_of_the_bound_molecule_e": 0.06, "binding_energy_eV": {"r²SCAN+rVV10": -1.18, "rev-vdW-DF2": -0.86, "optB88-vdW": -0.96, "spread": "0.32 eV (27%)"}, "vibrations": "calculated", "desorption": {"log10_prefactor_per_second_at_250_C": 17.2, "log10_rate_constant_per_second": {"r²SCAN+rVV10": [4.3, 6.8, 8.4], "rev-vdW-DF2": [8.1, 9.8, 11.0], "optB88-vdW": [6.9, 8.9, 10.2], "spread": [3.8, 3.0, 2.6]}}}, "fastest_reaction_by_r²SCAN+rVV10_at_250_C": {"equation": "aniline → NHPh* + H*, by N–H scission", "doubts": ["Some of these results are doubtful; see the notes after them."], "sort": "scission of its N–H bond", "lengths_at_its_top_Å": {"N–H, parting": 1.62}, "bader_charge_of_the_gas's_atoms_at_its_end_e": -0.78, "reaction_energy_eV": {"r²SCAN+rVV10": -0.78, "rev-vdW-DF2": -0.26, "optB88-vdW": -0.29, "spread": "0.52 eV (67%)"}, "vibrations": "calculated", "log10_prefactor_per_second_at_250_C": 12.5, "notes_on_the_results": {"doubts": ["By r²SCAN+rVV10 at 250 °C its H could return within a second, so its rate holds only if that H is carried off.", "Its reaction energy is that of a lower form of the product, to which no way was calculated."]}}, "other_reactions": [{"equation": "aniline → C₆H₆N* + H*, by C–H scission", "r²SCAN+rVV10": {"reaction_energy_eV": -0.48}}]}, "SiO₂": {"cell": "1.45 nm², 101 atoms before the gas, 1×1 k-points and 540 eV", "whole_molecule": {"held_by": "1 hydrogen bond between its N and the face's H", "shortest_distances_Å": {"its N to the face's H": 1.73}, "bader_charge_of_the_bound_molecule_e": 0.11, "binding_energy_eV": {"r²SCAN+rVV10": -1.13, "rev-vdW-DF2": -1.03, "optB88-vdW": -1.3, "HSE06-D3(BJ)": -1.16, "ωB97M-V": -1.17, "spread": "0.27 eV (24%)"}, "vibrations": "calculated", "desorption": {"log10_prefactor_per_second_at_250_C": 17.4, "log10_rate_constant_per_second": {"r²SCAN+rVV10": [9.0], "rev-vdW-DF2": [6.3, 8.5, 9.9], "optB88-vdW": [3.1, 5.8, 7.7], "HSE06-D3(BJ)": [4.7, 7.2, 8.8], "ωB97M-V": [4.7, 7.1, 8.7]}}}, "fastest_reaction_by_r²SCAN+rVV10_at_250_C": {"equation": "OH* + aniline → NHPh* + H₂O", "doubts": ["Some of these results are doubtful; see the notes after them."], "sort": "condensation of its N–H with the face's O–H group", "lengths_at_its_top_Å": {"N–H, parting": 1.34, "O–H, parting": 1.34, "Si–N, forming": 1.85, "H–O, forming": 1.18}, "desorption_barrier_of_the_by_product_eV": {"r²SCAN+rVV10": 0.5, "rev-vdW-DF2": 0.38, "optB88-vdW": 0.46, "HSE06-D3(BJ)": 0.39, "ωB97M-V": 0.47, "spread": "0.12 eV (24%)"}, "vibrations": "calculated", "log10_prefactor_per_second_at_250_C": 11.8, "notes_on_the_results": {"doubts": ["An approximate top stands in for its transition state, so its rate is rough.", "Its top is a saddle that a separate search of ours found, and wasn't converged again here."]}}, "other_reactions": [{"equation": "aniline → NHPh* + H*, by N–H scission, opening one of the face's Si–O bonds", "r²SCAN+rVV10": {"reaction_energy_eV": -0.46}, "notes_on_the_results": {"doubts": ["At 250 °C its product mostly falls back."]}}]}}, "inhibitor_layers": {"Cu(111)": {"form": "a layer of C₆H₆N from aniline, held by N–Cu bonds (aniline → C₆H₆N* + ½ H₂)", "height_Å": 6.4, "bonds_to_the_face": {"N–Cu": {"for_each_molecule": 2.0, "mean_Å": 2.04}}, "share_of_the_face_hidden_from_above": 1.0, "widest_opening_from_above_Å": 0.1, "widest_opening_with_one_missing_Å": 1.8, "energy_of_adding_the_first_eV": {"r²SCAN+rVV10": -0.46, "rev-vdW-DF2": -0.1, "optB88-vdW": -0.18, "spread": "0.36 eV (78%)"}, "loss_by_H₂O": {"equation": "C₆H₆N* + H₂O → aniline + OH*", "doubts": ["Some of these results are doubtful; see the notes after them."], "reaction_energy_with_the_by_product_in_the_gas_eV": {"r²SCAN+rVV10": 0.24, "rev-vdW-DF2": 0.18, "optB88-vdW": 0.34, "spread": "0.16 eV (67%)"}, "the_same_with_the_product_settled_to_a_lower_form_which_the_rates_do_not_use_eV": {"r²SCAN+rVV10": 0.1, "rev-vdW-DF2": 0.03, "optB88-vdW": 0.17, "spread": "0.14 eV (140%)"}, "vibrations": "calculated", "log10_rate_per_molecule_per_second": {"r²SCAN+rVV10": [0.7, 0.9, 1.0], "rev-vdW-DF2": [-0.9, -0.4, 0.0], "optB88-vdW": [-0.5, 0.0, 0.3], "spread": [1.6, 1.3, 1.0]}, "notes_on_the_results": {"doubts": ["The layer is crowded, in that its weakest molecule gains 0.6 eV less than a lone one in r²SCAN+rVV10. Any one molecule's loss can relieve that, so a fast loss may only thin the layer."]}}, "notes_on_the_results": {"doubts": ["At 200 °C, with the inhibitor at 100 Pa and what it gives off at 0.1 Pa, this layer's free energy is about 1.2 eV a cell above that of the clean face, by r²SCAN+rVV10 and a lone molecule's thermal terms. So it would fill only with more of the inhibitor, or less of that gas."]}}, "SiO₂": {"form": "a layer of C₆H₆N from aniline, held by N–Si bonds, in place of some of the face's OH (aniline + OH* → C₆H₆N* + H₂O)", "molecules_in_the_cell": 5, "molecules_per_nm2": 3.4, "height_Å": 3.9, "bonds_to_the_face": {"N–Si": {"mean_Å": 1.7}}, "hydrogen_bonds": {"the face's O–H to its N": {"for_each_molecule": 0.2, "mean_Å": 1.78}, "its N–H to the face's O": {"for_each_molecule": 0.2, "mean_Å": 2.17}}, "share_of_the_face_hidden_from_above": 0.81, "widest_opening_from_above_Å": 3.2, "widest_opening_with_one_missing_Å": 4.3, "energy_of_adding_the_first_eV": {"r²SCAN+rVV10": 0.11, "rev-vdW-DF2": 0.12, "optB88-vdW": -0.07, "HSE06-D3(BJ)": -0.05, "ωB97M-V": 0.0, "spread": "0.19 eV (173%)"}, "notes_on_the_results": {"doubts": ["By r²SCAN+rVV10 this form wouldn't be taken up in 100 s at 100 Pa and then stay for a second, between 100 and 300 °C, so the layer may not form.", "At 200 °C, with the inhibitor at 100 Pa and what it gives off at 0.1 Pa, this layer's free energy is about 0.4 eV a cell above that of a layer of 1 molecule, by r²SCAN+rVV10 and a lone molecule's thermal terms. So it would fill only with more of the inhibitor, or less of that gas."]}}}, "precursor_on_a_full_layer": {"SiO₂": "It wasn't calculated, since this layer isn't shown to stay at any of these temperatures, by any of the methods."}, "precursor_on_a_layer_with_one_molecule_missing": {"Cu(111)": {"note": "These take the layer as given, though r²SCAN+rVV10 doesn't show it to stay at 350 °C.", "cell": "1.48 nm², with 199 atoms in the slab and its layer, 2×2 k-points and a cutoff of 510 eV", "not_searched": ["The products of scission of its Hf–Cl bond didn't keep their bonds as DFT relaxed them."], "whole_molecule": {"held_by": "no bond or hydrogen bond, going by distances", "shortest_distances_Å": {"its Hf to an inhibitor's H": 3.23}, "height_of_its_Hf_above_the_undisturbed_layer's_highest_heavy_atom_Å": 3.1, "bader_charge_of_the_bound_molecule_e": -0.01, "binding_energy_eV": {"r²SCAN+rVV10": -0.38, "rev-vdW-DF2": -0.32, "optB88-vdW": -0.5, "spread": "0.18 eV (47%)"}, "vibrations": "estimated", "desorption": {"log10_rate_constant_per_second": {"r²SCAN+rVV10": ["at once", "at once", "at once"], "rev-vdW-DF2": ["at once", "at once", "at once"], "optB88-vdW": [11.8, 12.8, "at once"]}}}}, "SiO₂": "It wasn't calculated, since this layer isn't shown to stay at any of these temperatures, by any of the methods."}, "run_times": {"about": "Measured hours of all the calculations that this pair draws on, most of which other records share. A card is a GPU.", "programs": ["dft", "dft", "PET-MAD-S 1.6.0", "dft-python", "simple-dftd3 1.7"], "r²SCAN+rVV10": {"core_hours": 815.25}, "rev-vdW-DF2": {"core_hours": 158.36}, "optB88-vdW": {"core_hours": 158.41}, "HSE06-D3(BJ)": {"core_hours": 2.75, "card_hours": 0.1}, "ωB97M-V": {"core_hours": 6.97, "card_hours": 0.2}, "searches, and other runs": {"core_hours": 687.17, "card_hours": 0.2}}}